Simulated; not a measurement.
{"formula": "LiTcF6", "space_group": "Fm-3m", "property": "refractive index and optical absorption", "method": {"name": "r²SCAN by independent particles, moved to HSE06's gap, without excitons, local fields, phonons or spin–orbit coupling", "program": "dft", "known_error": "We have no test on magnets, and in our tests on 54 other crystals with direct gaps over 1.2 eV, it missed the refractive index measured below the gap by 3% on average."}, "notes": ["The onsets share the error of HSE06's gap. In our one test on a magnet of a 4d or 5d metal HSE06's gap was about 2 eV wider than the measured one, and in 44 magnetic insulators of 3d metals it missed by 0.7 eV on average.", "Coordinates of k are in the reciprocal axes of the conventional cell.", "The remaining notes are on the crystal's structure and ground state.", "r²SCAN can choose the wrong magnetic order, or give one to a crystal that really has none."], "caution": "Some of these results are doubtful; see the notes after them.", "values": {"refractive_index_at_long_wavelengths": 1.67, "electronic_permittivity": 2.8, "refractive_index_at_589_nm": 2.07, "abbe_number": null, "onset_of_direct_absorption_at_1_per_μm_eV": 2.03, "onset_above_band_gap_eV": 0.28, "onset_of_direct_absorption_at_10_per_μm_eV": 2.03, "direct_absorption_at_589_nm_per_μm": 23, "efficiency_of_an_ideal_solar_cell_0.5_μm_thick_by_direct_absorption_percent": 7.7}, "structure": {"cell": {"a": 7.755}, "sites": [["Li", "4a", 0, 0, 0], ["Tc", "4b", 0.5, 0.5, 0.5], ["F", "24e", 0.2585, 0, 0]], "relaxed_in": "r²SCAN", "starting_structure": "a calculated one from the Open Quantum Materials Database"}, "ground_state": {"method": "r²SCAN", "program": "dft", "energy_above_hull_meV_per_atom": 14, "magnetic_order": "ferromagnetic", "kind_of_order_is_decided_in_this_method": false}, "notes_on_the_results": {"notes": ["Every transition is moved up by 1.65 eV, which makes the least direct gap 2.03 eV, as in HSE06. The band gap in HSE06 is 1.75 eV, and without phonons nothing is absorbed between the two.", "The transition across r²SCAN's least direct gap, at a point near k = (0.76, 0.29, 0.29), is forbidden or nearly so: its Kane energy 2|p|²/m is under 0.01 eV. No transition at that point up to 3.0 eV higher has a mean Kane energy of 1 eV. But absorption is strong just above that gap, so the transition across the least direct gap doesn't describe the edge.", "Up to 9 eV, the mean ε₂, smoothed by 0.1 eV, has peaks of 3.5 at 2.1 eV, 2.4 at 5.4 eV, 2.5 at 6.3 eV and 3.6 at 7.1 eV.", "Light of 589 nm lies above the direct gap, so the index there is the real part of a complex one, which we haven't tested and which can change fast with the wavelength. The mean index doesn't rise from 656 nm to 486, where it is 2.03 and 1.35, so it has no Abbe number.", "Sunlight (AM1.5G) offers 21.1 mA/cm² above the band gap of 1.75 eV, of which a film 500 nm thick on a mirror, with no reflection at its front, absorbs 5.9 by direct transitions. With only the radiative loss of a perfect absorber with that gap, a film's efficiency would be 7.7%. That is as uncertain as the absorption near the edge.", "The shift exceeds the gap that it corrects, so the strength of the absorption near the edge is uncertain. Where that absorption is strong, the index is uncertain too, even at long wavelengths. In a magnet one shift for all transitions is crude, and those within an ion's own shell, which colour many such crystals, are missing. Its magnetic order, with its orbitals, has less symmetry than the given structure, and so adds to any difference between polarisations. Domains, or warmth, would average that part out.", "The order of its spins splits polarisations that the given structure makes alike, so the spread of the onsets is unsure, and the birefringence may owe something to that order.", "The remaining notes are on the crystal's structure and ground state.", "The crystal lies 14 meV per atom above another structure of this formula, one built by analogy with a form of LiRuF₆, in space group R-3.", "The magnetic order is undecided, since the lowest states are too close to rank with confidence.", "A distortion to a lower symmetry strains the crystal by up to 1.0% and shifts atoms by up to 0.01 Å, which is averaged out in the structure that is given.", "Without a U, the gap in r²SCAN of a compound with moments on an open d shell can be several times too narrow."]}, "run_times": {"this_property": ["HSE06 single point with band energies (8 atoms, 4×4×4 k-mesh, bands at 1 k-point, spin-polarised): 13 s on 16 vCPUs (Intel Xeon).", "r²SCAN single point with independent-particle optics (8 atoms, 9×9×9 k-mesh, 62 bands, k·p interpolation between the k-points, spin-polarised): 89 s on 4 vCPUs (Intel Xeon).", "r²SCAN single point with independent-particle optics (8 atoms, 9×9×9 k-mesh, 1 k-point for the optics, 15 empty bands, spin-polarised): 77 s on 4 vCPUs (Intel Xeon).", "Together these used 15 vCPU-minutes."]}}